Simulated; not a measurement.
{"title": "A matched pair for the selective deposition of Mo: Mo(PhEt)₂, with BuSH as the inhibitor, on W(110) and on Si₃N₄", "precursor": "Mo(PhEt)₂ [bis(ethylbenzene)molybdenum]", "inhibitor": "BuSH [butanethiol]", "co-reactant": "H₂ [hydrogen]", "series": ["Selective deposition: each precursor, after BuSH [butanethiol], on two surfaces. The first is bare W(110), and the second is amorphous Si₃N₄ with 4.3 NH₂ and 4.3 NH per nm²", "Selective deposition: Mo(PhEt)₂ [bis(ethylbenzene)molybdenum], after each inhibitor, on two surfaces. The first is bare W(110), and the second is amorphous Si₃N₄ with 4.3 NH₂ and 4.3 NH per nm²"], "method": "Plane-wave PAW DFT, on periodic slabs. Learned potentials quenched any glass and proposed the poses and paths, and r²SCAN+rVV10 refined the lowest, so it gives the structures, bond lengths and charges. The other functionals' energies are single points on those structures, with hybrids only where the slab has a gap. A lower pose or path may exist, and only a few sorts of first reaction were searched. On a layer those were up to three sorts at what is left of the surface, and one attack on the inhibitor.", "known_errors": "Such calculations failed our test of whether they predict a measured selectivity. A kinetic rule, which we fixed beforehand, turned their energies into a call of growth on one surface, on the other, or with no selectivity. It was right for 22 of 50 published cases (44%), where always saying “no selectivity” is right for 25. Of the 25 selective cases it got 6 and had 3 backwards, and it called 9 of the other 25 selective. Where all the functionals agreed it was right for 19 of 38. On 24 further cases it got 11, as does that same guess. This tests the slabs, the energies and that rule together, and says nothing of any one energy's accuracy. The simpler comparisons of rates that are given here weren't tested themselves, and neither they nor the methods' agreement should be read as a forecast of whether or where a film grows. Each surface is one small, ideal patch, which is taken to stay as it is. A rate is that of the most reactive site that was found, however scarce, so a face with few such sites can seem as reactive as one with many. Steps, grain boundaries, dirt, later reactions, the precursor's decomposition in the gas and the growth of nuclei are left out, so a ratio of first steps' rates isn't a film's selectivity. This method's transition states missed our check against measurements: r²SCAN+rVV10 put 18 of 19, mostly of small molecules on silicon and metals, lower against the gas than experiments do, and was off by 0.38 eV on average (76% of their mean size, or 3.7 decades in a rate at 250 °C), and rev-vdW-DF2 by 0.30 eV (59%). A second check judged r²SCAN+rVV10's mean errors by pass marks that we fixed beforehand. Its measurements are mostly of small molecules, and its desorptions mostly of weakly bound ones, near 200 K. The 55 free-energy barriers to desorption from metals were 22% off, mostly too high, which passes, but is no better than guessing one value for all (rev-vdW-DF2 was 30% off, mostly too low, and misses). Without Au and Ag r²SCAN+rVV10's error is 32%, which would miss. The 31 on bare oxides and graphite were 18% off, which passes (rev-vdW-DF2 was 29% off, and misses). The 20 prefactors of desorption were 1.5 decades off, mostly too high, which only just passes, but is no better than guessing one value for all. The 16 free-energy barriers to a first reaction on metals were 26% off, mostly too low, which misses (rev-vdW-DF2 was 26% off, mostly too low, and misses). The 14 free-energy barriers to a layer's decomposition on metals were 51% off, mostly too high, which misses, and is no better than guessing one value for all (rev-vdW-DF2 was 50% off, and misses). The worst was four times too high, in a perfect layer that left its fragments no free site, and 3 more layers gave no value. The 10 chances that a precursor reacts at a collision were 4.2 decades off, too high in 8, which misses, and is no better than guessing one value for all (rev-vdW-DF2 was 4.0 decades off, too high in 8, and misses). About half of those references are our estimates from the dose that saturates a face, whereas the calculation is for its best site. The 12 chances that H₂ or CH₄ reacts at a collision with a metal were 1.6 decades off, too high in 12, which passes (rev-vdW-DF2 was 1.0 decades off, too high in 10, and passes). The 43 full layers' densities were 27% off, which misses. On metals the outcome was right for 42 of 43 molecules that react on heating, and 18 of 27 that leave whole, which misses. Another 5 of its slowest cases hadn't ended. No rate was checked for a precursor of Mo, Ru or Hf, on a native oxide, or for any precursor on a layer. The Si₃N₄ slab isn't in its lowest form. The values here count from the slab as it was prepared, unless they say otherwise.", "definitions": "Energies are electronic ones, in eV, with no zero-point term. A binding energy, a top and a reaction energy count from the surface and the molecule apart, and are negative where they lie lower. A reaction's top is its highest saddle, or what stands in for one, and its products may lie higher still. Its barrier is that top above the whole molecule's bound state, as it's given. No barrier was searched between that state and the gas or a path's start, so the desorption barrier is taken as the binding's size. A reaction's values are those of the site where its path was followed, and its product may lie lower at another. A table of the fastest reaction's rates takes each method's own fastest at each temperature. But on a layer each reaction's way in from the gas was followed too, and gives the top where it's the harder step. A layer's loss counts from the intact layer, with any co-reactant apart. It's that of one of the better-held molecules, so a weaker one may go sooner, and the last ones later. A method that has no value for it is given r²SCAN+rVV10's in the fates. Those and the uptakes are a freshly dosed layer's, before any co-reactant. A star marks what is bound to the surface, and ·H a molecule or ligand that has taken up a hydrogen.", "rates": {"about": "Rates are by transition-state theory, from each named method's energies on r²SCAN+rVV10's structures, with a value for each temperature. The spread is the range of the methods' logarithms. rev-vdW-DF2 and optB88-vdW are close kin, so their agreement shows little. Gases are ideal, with their translation, rigid rotation, symmetry number and spin. Calculated vibrations are r²SCAN+rVV10's harmonic ones, of the whole molecule and of the surface's light atoms that it engages. A small imaginary one counts as real, and any under 50 cm⁻¹ is raised to that. Estimated vibrations come from a rule of ours, which turns a gas's rigid motions into soft vibrations and is fitted to calculated ones, so their prefactors are only typical ones. On 919 calculated states, most of them outside that fit, it misses the free energy's thermal part by 12% on average (about 13-fold in a rate at 280 °C), and by far more with bulky ligands, so it's shifted to match a like calculated state where there is one. For a bulky precursor that is bonded or reacting on an insulator's layer, that shift instead comes from fits of ours to how tightly its structure is held, made on about 4,000 calculated states. With each face left out in turn, they miss those states' thermal part by 5% on average (about threefold in a rate at 250 °C). They're less sure in the most crowded states, and at a top that is no saddle. On a conductor's layer the same fits are used, and are less sure, since they were made on insulators. They're corrected there by half of their mean miss on the clean face, for that precursor or else for others. Every site is taken to cover 0.2 nm², to match the calculated one, to ignore its neighbours and to trap each molecule that strikes it while it's empty. Desorption follows from that by detailed balance. “At once” marks a constant over kT/h, about 10¹³ s⁻¹, where this theory fails and no spread is given. A reaction's rate is how fast an unreacted site is converted for good, if that were its only reaction. A product can fall back until its by-product leaves, or until a further step uses it up, which is assumed to take a second. Only the time that a site spends unreacted is counted, so a rate can exceed that step's. A reaction with no barrier, whose product lies below the bound molecule, is taken straight from the gas, with no wait as that molecule, so its rate is an upper limit. A layer's group that leaves as a molecule counts as lost only once it's in the gas. An H atom that splits off an arriving molecule on a metal is assumed not to return. The rate includes the wait for a molecule, so it can't exceed the collisions, and methods that all reach that limit may still differ on the barrier. Tunnelling, other conformers and a weakly bound molecule's free gliding are left out, so the spread isn't the whole error. These are single steps on an ideal face, and not rates of growth.", "celsius": [150, 250, 350], "pressures_Pa": {"inhibitor": 100, "co-reactant": 100}}, "surfaces": {"W(110)": {"is": "bare W(110)", "work_function_eV": {"r²SCAN+rVV10": 4.99}}, "Si₃N₄": {"is": "amorphous Si₃N₄ with 4.3 NH₂ and 4.3 NH per nm²", "note": "This is one patch of 1.2 nm² of one glass, whose sites differ from each other and from other patches'. Its top has tetrahedra that share an edge, which may be unusually reactive.", "slab's_band_edges_from_the_vacuum_eV": {"r²SCAN+rVV10": {"highest_filled": -4.53, "lowest_empty": -0.76}, "HSE06-D3(BJ)": {"highest_filled": -5.15, "lowest_empty": -0.75}}}}, "precursor_on_the_clean_surfaces": {"W(110)": {"cell": "1.13 nm², 64 atoms before the gas, 3×3 k-points and 510 eV", "doubts": ["Some of these results are doubtful; see the notes after them."], "whole_molecule": {"held_by": "4 bonds between its Mo and the face's W and 9 bonds between its C and the face's W", "shortest_distances_Å": {"its Mo to the face's W": 2.65, "its C to the face's W": 2.22}, "its_most_stretched_bond": "Mo–C, by 135%", "bader_charge_of_the_bound_molecule_e": -1.42, "binding_energy_eV": {"r²SCAN+rVV10": -4.71, "rev-vdW-DF2": -4.07, "optB88-vdW": -3.85, "spread": "0.86 eV (18%)"}, "vibrations": "calculated", "desorption": {"log10_rate_constant_per_second": {"r²SCAN+rVV10": [-39.1, -28.1, -20.8], "rev-vdW-DF2": [-31.5, -22.0, -15.6], "optB88-vdW": [-28.8, -19.8, -13.8], "spread": [10.3, 8.3, 7.0]}}}, "fastest_reaction_by_r²SCAN+rVV10_at_250_C": {"equation": "Mo(PhEt)₂ → C₁₆H₁₉Mo* + H*, by C–H scission", "doubts": ["Its top is the highest structure on the lowest way through all that DFT's search calculated, and may be no true saddle.", "Some of these results are doubtful; see the notes after them."], "sort": "scission of one of its C–H bonds", "lengths_at_its_top_Å": {"C–H, parting": 1.53}, "bader_charge_of_the_gas's_atoms_at_its_end_e": -2.12, "reaction_energy_eV": {"r²SCAN+rVV10": -5.21, "rev-vdW-DF2": -4.49, "optB88-vdW": -4.25, "spread": "0.96 eV (18%)"}, "vibrations": "calculated", "notes_on_the_results": {"doubts": ["An approximate top stands in for its transition state, so its rate is rough.", "On its path the molecule comes near its periodic image, so the values include that contact.", "Its reaction energy is that of a lower form of the product, to which no way was calculated."]}}, "notes_on_the_results": {"doubts": ["The bound molecule comes within 1.8 Å of its periodic image, so its energy includes that contact.", "The bound molecule has a bond far longer than in the gas (Mo–C, by 135%), so it's only loosely called whole. Its binding, and the barriers that count from it, are those of a molecule that has already opened or partly come apart."]}}}, "inhibitor_on_the_clean_surfaces": {"W(110)": {"cell": "1.13 nm², 64 atoms before the gas, 3×3 k-points and 510 eV", "whole_molecule": {"held_by": "2 bonds between its S and the face's W", "shortest_distances_Å": {"its S to the face's W": 2.42}, "bader_charge_of_the_bound_molecule_e": -0.22, "binding_energy_eV": {"r²SCAN+rVV10": -2.16, "rev-vdW-DF2": -1.87, "optB88-vdW": -1.83, "spread": "0.33 eV (15%)"}, "vibrations": "calculated", "desorption": {"log10_prefactor_per_second_at_250_C": 18.3, "log10_rate_constant_per_second": {"r²SCAN+rVV10": [-6.5, -1.8, 1.4], "rev-vdW-DF2": [-3.0, 1.1, 3.8], "optB88-vdW": [-2.5, 1.5, 4.2], "spread": [4.0, 3.3, 2.8]}}}, "fastest_reaction_by_r²SCAN+rVV10_at_250_C": {"equation": "BuSH → SBu* + H*, by S–H scission", "doubts": ["Some of these results are doubtful; see the notes after them."], "sort": "scission of its S–H bond", "bader_charge_of_the_gas's_atoms_at_its_end_e": -1.09, "vibrations": "calculated", "notes_on_the_results": {"doubts": ["No barrier was found on the path to its product, so its rate is an upper limit."]}}, "other_reactions": [{"equation": "BuSH → C₄H₉* + S* + H*, in which further bonds part too", "doubts": ["Some of these results are doubtful; see the notes after them."], "notes_on_the_results": {"doubts": ["Bonds other than its own changed too, and the energies include that.", "A path with a saddle 0.62 eV lower was passed over, for its poorer product or its other stages.", "Its reaction energy is that of a lower form of the product, to which no way was calculated."]}}]}, "Si₃N₄": {"cell": "1.16 nm², 105 atoms before the gas, 1×1 k-points and 510 eV", "whole_molecule": {"held_by": "1 hydrogen bond between its H and the face's N and 1 hydrogen bond between its S and the face's H", "shortest_distances_Å": {"its H to the face's N": 2.03, "its S to the face's H": 2.5}, "bader_charge_of_the_bound_molecule_e": -0.04, "binding_energy_eV": {"r²SCAN+rVV10": -0.77, "rev-vdW-DF2": -0.71, "optB88-vdW": -0.87, "HSE06-D3(BJ)": -0.88, "ωB97M-V": -0.77, "spread": "0.17 eV (22%)"}, "vibrations": "calculated", "desorption": {"log10_prefactor_per_second_at_250_C": 17.4, "log10_rate_constant_per_second": {"r²SCAN+rVV10": [10.9], "rev-vdW-DF2": [10.1, 11.5, 12.4], "optB88-vdW": [8.2, 9.9, 11.1], "HSE06-D3(BJ)": [8.0, 9.8, 11.0], "ωB97M-V": [10.9]}}}, "fastest_reaction_by_r²SCAN+rVV10_at_250_C": {"equation": "NH₂* + BuSH → SBu* + NH₃", "sort": "condensation of its S–H with the face's N–H group", "lengths_at_its_top_Å": {"S–H, parting": 2.42, "H–N, forming": 1.02, "Si–S, forming": 2.84}, "desorption_barrier_of_the_by_product_eV": {"r²SCAN+rVV10": 0.54, "rev-vdW-DF2": 0.51, "optB88-vdW": 0.57, "HSE06-D3(BJ)": 0.56, "ωB97M-V": 0.55, "spread": "0.06 eV (11%)"}, "vibrations": "calculated", "log10_prefactor_per_second_at_250_C": 11.6}, "other_reactions": [{"equation": "BuSH → SBu* + H*, by S–H scission, opening one of the face's Si–N bonds", "notes_on_the_results": {"doubts": ["At 250 °C its product mostly falls back."]}}]}}, "inhibitor_layers": {"W(110)": {"form": "a layer of C₄H₉S from BuSH, held by S–W bonds (BuSH → C₄H₉S* + ½ H₂)", "molecules_in_the_cell": 9, "molecules_per_nm2": 6.1, "height_Å": 8.1, "bonds_to_the_face": {"S–W": {"for_each_molecule": 2.9, "mean_Å": 2.48}}, "share_of_the_face_hidden_from_above": 0.99, "widest_opening_from_above_Å": 0.4, "widest_opening_with_one_missing_Å": 3.0, "energy_of_adding_the_first_eV": {"r²SCAN+rVV10": -2.84, "rev-vdW-DF2": -2.58, "optB88-vdW": -2.56, "spread": "0.28 eV (10%)"}, "loss_by_heat": {"equation": "C₄H₉S* → C₄H₉* + S*", "doubts": ["Some of these results are doubtful; see the notes after them."], "vibrations": "calculated and estimated", "notes_on_the_results": {"doubts": ["By r²SCAN+rVV10 at 250 °C its product mostly falls back, so its rate of crossing is an upper limit on its decomposing by this path.", "In C₄H₉S* → C₄H₉* + S* nothing was followed to the gas. Its products were reached by no joined path, and may still lie far above their lowest places. So the molecule may decompose nearly as fast as it crosses that top.", "Its reaction energy is that of a lower form of the product, to which no way was calculated.", "The layer is crowded, in that its weakest molecule gains 0.6 eV less than a lone one in r²SCAN+rVV10. Any one molecule's loss can relieve that, so a fast loss may only thin the layer."]}}, "loss_by_H₂": {"equation": "C₄H₉S* + H₂ → BuSH + H*", "doubts": ["Some of these results are doubtful; see the notes after them."], "note": "In r²SCAN+rVV10 its top is crossed far faster than this, and the rate is set by the escape of what leaves.", "reaction_energy_with_the_by_product_in_the_gas_eV": {"rev-vdW-DF2": 2.11, "optB88-vdW": 2.34}, "vibrations": "calculated", "notes_on_the_results": {"doubts": ["Its path passes through a minimum at -1.21 eV in r²SCAN+rVV10, and its rate includes the wait there, with another state's vibrations standing in for that minimum's.", "Another proposed path, which might be lower, came to nothing in DFT.", "A stretch of its way has no located saddle, and a higher one may lie there.", "This is of H₂'s binding. No bound state of the whole molecule was found.", "The layer is crowded, in that its weakest molecule gains 0.6 eV less than a lone one in r²SCAN+rVV10. Any one molecule's loss can relieve that, so a fast loss may only thin the layer."]}}}, "Si₃N₄": {"height_Å": 4.0, "bonds_to_the_face": {"S–Si": {"for_each_molecule": 1.0, "mean_Å": 2.16}}, "share_of_the_face_hidden_from_above": 0.75, "widest_opening_with_one_missing_Å": 5.9, "face's_protons_left_in_the_cell": {"N–H": 9}, "energy_of_adding_the_first_eV": {"r²SCAN+rVV10": -0.42, "rev-vdW-DF2": -0.42, "optB88-vdW": -0.54, "HSE06-D3(BJ)": -0.61, "ωB97M-V": -0.45, "spread": "0.19 eV (45%)"}, "notes_on_the_results": {"doubts": ["By r²SCAN+rVV10 this form wouldn't be taken up in 100 s at 100 Pa and then stay for a second, between 100 and 300 °C, so the layer may not form."]}}}, "precursor_on_a_full_layer": {"W(110)": {"note": "These take the layer as given, though r²SCAN+rVV10 doesn't show it to stay at 150 or 250 or 350 °C.", "cell": "1.48 nm², with 210 atoms in the slab and its layer, 2×2 k-points and a cutoff of 510 eV", "whole_molecule": {"held_by": "no bond or hydrogen bond, going by distances", "shortest_distances_Å": {"its H to an inhibitor's C": 2.63}, "height_of_its_Mo_above_the_undisturbed_layer's_highest_heavy_atom_Å": 4.0, "bader_charge_of_the_bound_molecule_e": 0.01, "binding_energy_eV": {"r²SCAN+rVV10": -0.57, "rev-vdW-DF2": -0.49, "optB88-vdW": -0.77, "spread": "0.28 eV (49%)"}, "vibrations": "estimated", "desorption": {"log10_rate_constant_per_second": {"r²SCAN+rVV10": ["at once", "at once", "at once"], "rev-vdW-DF2": ["at once", "at once", "at once"], "optB88-vdW": [10.6, 12.1, 13.1]}}}}, "Si₃N₄": "It wasn't calculated, since this layer isn't shown to stay at any of these temperatures, by any of the methods."}, "precursor_on_a_layer_with_one_molecule_missing": {"W(110)": {"note": "These take the layer as given, though r²SCAN+rVV10 doesn't show it to stay at 150 or 250 or 350 °C.", "cell": "1.48 nm², with 196 atoms in the slab and its layer, 2×2 k-points and a cutoff of 510 eV", "whole_molecule": {"held_by": "no bond or hydrogen bond, going by distances", "shortest_distances_Å": {"its H to an inhibitor's H": 2.1}, "height_of_its_Mo_above_the_undisturbed_layer's_highest_heavy_atom_Å": 2.7, "bader_charge_of_the_bound_molecule_e": 0.01, "binding_energy_eV": {"r²SCAN+rVV10": -0.62, "rev-vdW-DF2": -0.43, "optB88-vdW": -0.81, "spread": "0.38 eV (61%)"}, "vibrations": "estimated", "desorption": {"log10_rate_constant_per_second": {"r²SCAN+rVV10": [12.4, "at once", "at once"], "rev-vdW-DF2": ["at once", "at once", "at once"], "optB88-vdW": [10.1, 11.7, 12.8]}}}, "fastest_reaction_by_r²SCAN+rVV10_at_250_C": {"equation": "Mo(PhEt)₂ → C₁₆H₁₉Mo* + H*, by C–H scission", "doubts": ["Some of these results are doubtful; see the notes after them."], "sort": "scission of one of its C–H bonds", "lengths_at_its_top_Å": {"C–H, parting": 1.61}, "reaction_energy_eV": {"r²SCAN+rVV10": 0.71, "rev-vdW-DF2": 1.09, "optB88-vdW": 0.72, "spread": "0.38 eV (54%)"}, "vibrations": "estimated", "log10_prefactor_per_second_at_250_C": 11.7, "notes_on_the_results": {"doubts": ["By r²SCAN+rVV10 at 250 °C its H could return within a second, so its rate holds only if that H is carried off.", "Its saddle wasn't followed down to the reactants and the products.", "The search met a form of the layer that lies 0.20 eV below the one that it was given, and its energies count from that."]}}, "notes_on_the_results": {"doubts": ["The search met a form of the layer that lies 0.20 eV below the one that it was given, and its energies count from that."]}}, "Si₃N₄": "It wasn't calculated, since this layer isn't shown to stay at any of these temperatures, by any of the methods."}}